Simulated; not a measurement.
{"formula": "Pd3Au2In2", "space_group": "C2/m", "property": "relaxed structure and formation energy", "method": {"name": "r²SCAN", "program": "dft", "known_error": "On alloys and other crystals with few anions or none in our tests, it missed measured formation enthalpies by 0.05 eV per atom and volumes by 1.5% on average. Its competing phases and elements may have used any of our builds. Put on one zero, their energies agreed within 0.13 meV per atom in nine of ten, but about one magnetic run in fifty ended in another state."}, "notes": ["A learned potential took the relaxation's first steps, and DFT finished it. No distortion of lower symmetry was looked for, except any that an order of spins or orbitals brings, so the crystal may be unstable against one.", "The values with spin–orbit coupling rest on a further run, with no atom moved. All the others leave it out.", "The hull is built from a list of measured and predicted phases of these elements, in the same method. Most of those were relaxed by a learned potential and then loosely by DFT, which in a few left the potential's cell as it was.", "In our tests the cohesive energies of 22 transition metals missed by 0.4 eV per atom on average, and a compound carries its elements' errors in proportion.", "The states at the Fermi level are averaged over about 0.1 eV.", "A label such as Pd1 counts that element's sites, in the structure's order.", "The formation energy is relative to fcc Pd (ferromagnetic in r²SCAN, unlike the real metal; the moments lower that metal by about 10 meV per Pd atom), fcc Au and tetragonal In.", "Our list of phases has no other structure of this formula, so none was compared."], "structure": {"cell": {"a": 9.058, "b": 4.083, "c": 6.617, "beta": 100.39}, "sites": [["Pd", "2a", 0, 0, 0], ["Pd", "4i", 0.135, 0, 0.4285], ["Au", "4i", 0.4168, 0, 0.2786], ["In", "4i", 0.2966, 0, 0.826]], "relaxed_in": "r²SCAN", "before_relaxation": {"source": "a calculated one from the Alexandria database", "space_group": "C2/m", "cell": {"a": 9.136, "b": 4.119, "c": 6.687, "beta": 100.16}, "sites": [["Pd", "2a", 0, 0, 0], ["Pd", "4i", 0.1354, 0, 0.4281], ["Au", "4i", 0.4179, 0, 0.2806], ["In", "4i", 0.2958, 0, 0.8265]]}}, "values": {"formation_energy_eV_per_atom": -0.376, "energy_above_hull_meV_per_atom": 74, "cohesive_energy_eV_per_atom": 3.8, "band_gap_eV": 0.0, "states_at_fermi_level_per_eV_per_atom": 0.36, "unenhanced_sommerfeld_coefficient_mJ_per_K2_per_mol_of_atoms": 0.86, "density_g_per_cm3": 13.01, "volume_Å3_per_atom": 17.2, "magnetic_order": "none", "formation_energy_with_spin_orbit_eV_per_atom": -0.378, "band_gap_with_spin_orbit_eV": 0.0, "states_at_fermi_level_with_spin_orbit_per_eV_per_atom": 0.37, "dimensions_of_bonding": 3, "is_polar": false, "nearest_neighbours_Å": {"Pd–In": 2.77, "Au–In": 2.81}, "neighbours": {"Pd1": "6 In (4 at 2.85 and 2 at 3.11 Å), 2 Pd at 2.88 Å and 4 Au at 2.94 Å [cuboctahedron]", "Pd2": "3 In (1 at 2.77 and 2 at 2.79 Å), 4 Pd (1 at 2.78, 1 at 2.88 and 2 at 2.95 Å) and 5 Au (2 at 2.89, 1 at 2.90 and 2 at 2.91 Å) [cuboctahedron]", "Au": "4 In (3 at 2.81 and 1 at 3.00 Å), 7 Pd at 2.89 to 2.94 Å and 1 Au at 3.04 Å [cuboctahedron]", "In": "6 Pd at 2.77 to 3.11 Å, 4 Au (3 at 2.81 and 1 at 3.00 Å) and 2 In at 3.30 Å [cuboctahedron]"}, "lowest_mixture_of_other_formulas": [{"formula": "Pd2AuIn", "space_group": "P4/mmm", "share_of_atoms": 0.857, "formation_energy_eV_per_atom": -0.478, "structure_is_from": "OQMD"}, {"formula": "AuIn", "space_group": "Cmcm", "share_of_atoms": 0.143, "formation_energy_eV_per_atom": -0.28, "structure_is_from": "our own calculations"}], "energy_above_that_mixture_meV_per_atom": 74}, "notes_on_the_results": {"notes": ["No lower state came from starting with parallel spins."]}, "run_times": {"relaxation_and_ground_state": ["The learned potential PET-MAD, first guess at the structure, which DFT may not use (7 atoms): 15 s on 4 vCPUs (AMD EPYC).", "r²SCAN single point, 4 runs (7 atoms): from 8 s (72 k-points, spin-polarised) to 15 s (288 k-points, spin-polarised, light settings) on 4 vCPUs (AMD EPYC), summing to 46 s.", "r²SCAN single point (7 atoms, 784 k-points): 13 s on 16 vCPUs (Intel Xeon).", "r²SCAN relaxation, 2 runs (7 atoms): 8 s (360 k-points, 7 steps) and 25 s (784 k-points, 5 steps) on 16 vCPUs.", "r²SCAN single point with band energies (7 atoms, 400 k-points, bands at 482 k-points): 7 s on 16 vCPUs (AMD EPYC).", "r²SCAN single point with density of states (7 atoms, 192 k-points, 1,536-point k-mesh for the density of states): 12 s on 16 vCPUs (Intel Xeon).", "r²SCAN+SOC single point with density of states (7 atoms, 192 k-points, 1,536-point k-mesh for the density of states): 53 s on 16 vCPUs (Intel Xeon).", "Together these used 36 vCPU-minutes."]}}